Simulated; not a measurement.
{"formula": "ErPdAl", "space_group": "Pnma", "property": "orbital make-up of the electronic states", "method": {"name": "r²SCAN, with Löwdin's projections of the states", "program": "our DFT code", "known_error": "In our tests on 61 crystals, our DFT code and VASP agreed within 0.05 eV on a centre and 1 point on a share nine times in ten, but another choice of orbitals often changes a share by 10 to 60% of itself, and typically moves a centre by 0.1 eV, or by 0.3 for an early metal's d and 0.7 for a metal's p."}, "notes": ["Our DFT code projects the states on free atoms' orbitals, made orthogonal by Löwdin's method, and our own script averages over energy, so counts and shares are approximate.", "A shell's centre is the mean energy of the middle 80% of its filled states, over all its element's atoms, and its marks are the means around their 10% and 90% points. Its count includes its share of the bonds, so a formally empty shell has one too.", "Energies are from the Fermi level, and states are counted down to −12 eV, or −17 for Er 5d and Al 3p. A shell may have gaps between its marks, so its centre is a mean and needn't be a level. Weight in a distant band can pull a mark far out, and the centre too.", "Densities of states are of both spins, and are converged to about 5%, except beside narrow peaks and in dips. Those at the Fermi level are averaged over about 0.1 eV, so beside a steep edge they take in its tail.", "The rest of the states lies in shells that aren't named, such as most elements' outer s, or in no orbital, as between the atoms. Most metals' empty p shells aren't projected on, so their neighbours' counts and shares take in part of that weight.", "The d shell of Er is wide enough to take in part of the neighbours' states, so its weight in the filled states and at the Fermi level can be too high.", "The remaining notes are on the crystal's structure and ground state.", "Er is calculated as trivalent, with its 4f electrons held in the core, so their moment and levels are left out. Its PAW file is pslibrary's, regenerated with an added f projector that was set by agreement with VASP."], "structure": {"cell": {"a": 6.807, "b": 4.397, "c": 7.717}, "sites": [["Er", "4c", 0.0335, 0.25, 0.1799], ["Pd", "4c", 0.2686, 0.25, 0.8808], ["Al", "4c", 0.142, 0.25, 0.5614]], "relaxed_in": "r²SCAN", "starting_structure": "a calculated one from the Materials Project"}, "values": {"filled_shells": {"Er 5d": {"electrons_per_atom": 2.0, "centre_eV": -2.62, "lower_mark_eV": -5.7, "upper_mark_eV": -0.5}, "Pd 4d": {"electrons_per_atom": 9.2, "centre_eV": -4.0, "lower_mark_eV": -4.9, "upper_mark_eV": -2.9}, "Al 3p": {"electrons_per_atom": 2.3, "centre_eV": -2.84, "lower_mark_eV": -5.8, "upper_mark_eV": -0.6}}, "states_at_the_fermi_level_per_eV_per_atom": 0.4, "mean_states_per_eV_per_atom_in_ranges_from_the_fermi_level": {"−1.5 to 0 eV": 0.47, "−0.3 to 0 eV": 0.37, "0 to 0.3 eV": 0.43, "0 to 1.5 eV": 0.65}, "shares_at_the_fermi_level_percent": {"Er 5d": 43, "Al 3p": 32, "Pd 4d": 10, "the rest": 15}, "states_at_the_fermi_level_per_eV_per_atom_of_its_element": {"Er 5d": 0.51, "Pd 4d": 0.12, "Al 3p": 0.38}}, "ground_state": {"method": "r²SCAN", "program": "our DFT code", "energy_above_hull_meV_per_atom": 0, "magnetic_order_without_4f_moments": "none"}, "notes_on_the_results": {"notes": ["Within 1.5 eV of the Fermi level the density of states, per eV and atom and averaged over about 0.1 eV, is highest (1.17) at +1.35 eV. Within 1.5 eV of the Fermi level it is lowest (0.32) at −0.35 eV."]}, "run_times": {"this_property": ["Our DFT code, r²SCAN single point with density of states (12 atoms, 200 k-points, 1,350-point k-mesh for the density of states): 30 s on 16 vCPUs (AMD EPYC)."]}}